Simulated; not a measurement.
{"formula": "MnPt2Ag", "space_group": "P4/mmm", "property": "plasma frequency and Fermi velocity", "method": {"name": "r²SCAN", "program": "The DFT code and BoltzTraP2 26.3.1", "known_error": "In our tests on 28 metals, its plasma frequencies missed the measured ones by 13% in the median and were mostly too high, most of all in the magnets Fe and FeSn, at 1.7 and 2.6 times the measured."}, "notes": ["BoltzTraP2 interpolated the bands from 1057 irreducible k-points. The sums over the Fermi surface are at 300 K, without spin–orbit coupling, averaged over magnetic domains. The plasma frequency is Drude's, unscreened. All electrons are taken to have one mean free path λ, which isn't calculated. Correlations that make electrons heavier are left out.", "These are the figures of the magnetic order that is given, and can change much with that order.", "The remaining notes are on the crystal's structure and ground state.", "r²SCAN can give a metal moments that are too large, or that the real one lacks, and can choose the wrong order."], "caution": "The crystal's structure or ground state is in some doubt; see the notes after the results.", "structure": {"cell": {"a": 2.823, "c": 7.753}, "sites": [["Mn", "1a", 0, 0, 0], ["Pt", "2h", 0.5, 0.5, 0.2299], ["Ag", "1b", 0, 0, 0.5]], "relaxed_in": "r²SCAN", "starting_structure": "a calculated one from the Alexandria database"}, "values": {"plasma_frequency_eV": 4.87, "rms_fermi_velocity_1e5_m_per_s": 6.0, "resistivity_times_mean_free_path_1e-16_ohm_m2": 13.3, "lowest_plasma_frequency_eV": 4.1, "highest_plasma_frequency_eV": 5.22, "resistivity_times_mean_free_path_along_best_axis_1e-16_ohm_m2": 11.7, "resistivity_times_mean_free_path_along_worst_axis_1e-16_ohm_m2": 18.6}, "ground_state": {"method": "r²SCAN", "program": "dft", "energy_above_hull_meV_per_atom": 41, "magnetic_order": "antiferromagnetic"}, "notes_on_the_results": {"notes": ["The plasma frequency is 5.22 eV in the ab plane and 4.10 along c, with a root mean square of 4.87. On their own k-mesh, these sums have 0.39 states per eV and atom at the Fermi level.", "The resistivity times λ is 11.7 × 10⁻¹⁶ Ω m² in the ab plane and 18.6 along c, with a harmonic mean of 13.3.", "The remaining notes are on the crystal's structure and ground state.", "A non-collinear magnetic order, of which none was calculated, is likely to be lower.", "In its magnetic order, a distortion shifts atoms by up to 0.03 Å, which is averaged out in the structure that is given."]}, "run_times": {"this_property": ["r²SCAN single point with band energies, 11 runs (16 atoms, 480 k-points, spin-polarised): from 45 s (bands at 264 k-points) to 2.4 min (bands at 320 k-points) on 16 vCPUs, summing to 14 min.", "BoltzTraP2, band interpolation and Boltzmann transport, 4 runs (16 atoms, 16 bands): from 10 s (70 irreducible k-points) to 17 s (1,057 irreducible k-points) on 4 vCPUs (AMD EPYC), summing to 50 s.", "Together these used 3.8 vCPU-hours."]}}